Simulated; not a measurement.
{"formula": "Mg3MnS4", "space_group": "P2/c", "property": "phonon spectrum", "method": {"name": "harmonic phonons by finite displacements in r²SCAN", "program": "The DFT code for the forces and phonopy 4.13 for the interpolation, with our own scripts for the force constants and sums", "known_error": "In our tests of r²SCAN on magnetic insulators, mostly with a U, the highest optical frequency at Γ, without any longitudinal shift, was typically 1% from the measured one and at worst 35% (17 crystals), and the entropy, which lacks the spins' part, up to 22% too low (4)."}, "notes": ["The force constants are from frozen waves at 8 distinct wavevectors, on a superlattice that is at least 12 Å across.", "The LO–TO splitting is from Born charges and ε∞ found by perturbation theory with PBEsol+U, on the crystal as relaxed in PBEsol+U, with a U of 3.9 eV on Mn, so the longitudinal modes and the highest frequency are less sure than the rest.", "The optical frequencies at Γ are without the shift of the longitudinal modes.", "The sums over the modes are given whether or not the crystal survives to each temperature, and leave out anharmonicity, thermal expansion and the spins' part.", "An instability between the calculated wavevectors could be missed, as could a weak one to a uniform strain.", "The Debye temperature is that of a Debye spectrum with the same mean frequency, and can lie far from the usual one, which rests on the sound waves.", "The dispersion's lines are in the reciprocal axes of the conventional cell, and run from Γ up to the wave that doubles the primitive cell. A point with * is interpolated, which is least sure for the lowest branches, and can make a real mode imaginary. At ζ = 0 the longitudinal modes have their shift for that direction.", "Wavevectors q are in the reciprocal axes of the conventional cell.", "The remaining notes are on the crystal's structure and ground state.", "r²SCAN can choose the wrong magnetic order, or give one to a crystal that really has none."], "caution": "The crystal's structure or ground state is in some doubt; see the notes after the results.", "structure": {"cell": {"a": 6.371, "b": 7.359, "c": 6.372, "beta": 109.46}, "sites": [["Mg", "2e", 0, 0.1249, 0.25], ["Mg", "2e", 0, 0.6254, 0.25], ["Mg", "2f", 0.5, 0.3746, 0.25], ["Mn", "2f", 0.5, 0.8741, 0.25], ["S", "4g", 0.2502, 0.3751, 0.4999], ["S", "4g", 0.2503, 0.1247, 0.0001]], "relaxed_in": "r²SCAN", "starting_structure": "a calculated one from the Alexandria database"}, "values": {"has_imaginary_modes": false, "highest_frequency_cm-1": 391, "optical_frequencies_at_gamma_cm-1": [104, 106, 116, 128, 135, 136, 153, 155, 173, 174, 175, 175, 177, 178, 181, 181, 187, 188, 189, 189, 196, 212, 221, 225, 227, 233, 237, 238, 246, 254, 254, 259, 261, 264, 280, 280, 282, 282, 301, 302, 302, 310, 311, 335, 335], "highest_longitudinal_frequency_at_gamma_cm-1": 380, "frequencies_at_zone_boundary_cm-1": {"q = (0, 1/2, 0)": [83, 86, 90, 92, 119, 123, 124, 126, 140, 154, 160, 165, 171, 176, 176, 178, 186, 187, 198, 198, 205, 211, 212, 213, 214, 216, 220, 229, 235, 238, 240, 244, 244, 244, 266, 267, 272, 280, 285, 289, 291, 292, 294, 295, 298, 298, 354, 379], "q = (1/2, 0, 1/2)": [95, 95, 95, 95, 105, 105, 123, 123, 147, 147, 151, 151, 169, 169, 174, 174, 176, 176, 183, 183, 186, 186, 196, 196, 208, 208, 235, 235, 239, 239, 249, 249, 254, 254, 261, 261, 268, 268, 300, 300, 301, 301, 305, 305, 311, 311, 338, 338], "q = (1/2, 0, 0)": [95, 97, 110, 110, 113, 114, 125, 126, 145, 148, 152, 154, 169, 178, 184, 186, 187, 192, 197, 206, 207, 216, 221, 223, 223, 226, 227, 227, 229, 229, 230, 236, 238, 238, 249, 261, 261, 265, 267, 271, 293, 297, 300, 302, 302, 305, 353, 391], "q = (0, 0, 1/2)": [99, 99, 102, 102, 115, 115, 134, 134, 142, 142, 154, 154, 169, 169, 186, 186, 193, 193, 196, 196, 213, 213, 218, 218, 226, 226, 228, 228, 230, 230, 234, 234, 238, 238, 254, 254, 263, 263, 271, 271, 294, 294, 301, 301, 305, 305, 372, 372], "q = (1/2, 1/2, 0)": [102, 105, 112, 113, 114, 116, 136, 140, 141, 142, 153, 167, 167, 175, 181, 181, 193, 199, 203, 208, 210, 213, 213, 217, 217, 219, 219, 228, 235, 243, 244, 246, 254, 257, 262, 262, 272, 273, 275, 280, 280, 281, 284, 284, 309, 327, 333, 335], "q = (0, 1/2, 1/2)": [105, 105, 109, 109, 117, 117, 139, 139, 143, 143, 159, 159, 169, 169, 182, 182, 196, 196, 207, 207, 211, 211, 214, 214, 218, 218, 224, 224, 235, 235, 251, 251, 252, 252, 262, 262, 272, 272, 278, 278, 281, 281, 283, 283, 318, 318, 335, 335], "q = (1/2, 1/2, 1/2)": [105, 105, 111, 111, 117, 117, 139, 139, 149, 149, 158, 158, 161, 161, 163, 163, 186, 186, 199, 199, 205, 205, 215, 215, 218, 218, 230, 230, 232, 232, 249, 249, 251, 251, 256, 256, 262, 262, 268, 268, 285, 285, 292, 292, 330, 330, 350, 350]}, "dispersion_cm-1": {"(ζ, 0, 0)": {"ζ = 0": [0, 0, 0, 104, 106, 116, 128, 136, 140, 153, 155, 173, 174, 175, 175, 177, 178, 181, 182, 187, 188, 189, 190, 196, 215, 221, 225, 232, 237, 238, 246, 254, 254, 259, 261, 262, 279, 280, 282, 282, 301, 302, 302, 310, 311, 326, 335, 380], "ζ = 1/4*": [55, 56, 96, 109, 113, 118, 126, 132, 140, 151, 159, 159, 164, 168, 173, 180, 182, 193, 194, 197, 198, 201, 202, 203, 215, 217, 225, 226, 235, 237, 244, 250, 251, 255, 260, 261, 263, 272, 273, 289, 290, 292, 296, 308, 309, 322, 345, 385], "ζ = 1/2": [95, 97, 110, 110, 113, 114, 125, 126, 145, 148, 152, 154, 169, 178, 184, 186, 187, 192, 197, 206, 207, 216, 221, 223, 223, 226, 227, 227, 229, 229, 230, 236, 238, 238, 249, 261, 261, 265, 267, 271, 293, 297, 300, 302, 302, 305, 353, 391]}, "(0, ζ, 0)": {"ζ = 0": [0, 0, 0, 104, 106, 116, 128, 135, 141, 153, 155, 173, 174, 175, 175, 177, 178, 181, 181, 188, 188, 189, 189, 196, 211, 221, 227, 233, 237, 238, 246, 251, 254, 259, 261, 264, 278, 280, 282, 282, 301, 302, 302, 308, 311, 335, 335, 374], "ζ = 1/4*": [46, 48, 78, 106, 111, 118, 127, 129, 142, 145, 160, 168, 168, 176, 177, 177, 183, 188, 194, 194, 194, 196, 205, 210, 212, 220, 226, 227, 229, 233, 240, 249, 251, 255, 266, 271, 273, 276, 278, 286, 289, 299, 300, 301, 318, 319, 342, 376], "ζ = 1/2": [83, 86, 90, 92, 119, 123, 124, 126, 140, 154, 160, 165, 171, 176, 176, 178, 186, 187, 198, 198, 205, 211, 212, 213, 214, 216, 220, 229, 235, 238, 240, 244, 244, 244, 266, 267, 272, 280, 285, 289, 291, 292, 294, 295, 298, 298, 354, 379]}, "(0, 0, ζ)": {"ζ = 0": [0, 0, 0, 104, 106, 116, 131, 136, 137, 153, 155, 173, 174, 175, 175, 177, 179, 181, 182, 187, 188, 189, 189, 196, 212, 221, 225, 231, 237, 238, 246, 254, 254, 259, 261, 263, 279, 280, 282, 282, 301, 302, 302, 310, 311, 334, 335, 373], "ζ = 1/4*": [56, 56, 95, 109, 111, 117, 130, 138, 138, 149, 155, 164, 164, 167, 175, 180, 182, 184, 192, 195, 199, 202, 203, 207, 212, 216, 224, 226, 236, 239, 245, 249, 250, 258, 261, 262, 265, 271, 272, 288, 290, 293, 295, 309, 309, 320, 357, 374], "ζ = 1/2": [99, 99, 102, 102, 115, 115, 134, 134, 142, 142, 154, 154, 169, 169, 186, 186, 193, 193, 196, 196, 213, 213, 218, 218, 226, 226, 228, 228, 230, 230, 234, 234, 238, 238, 254, 254, 263, 263, 271, 271, 294, 294, 301, 301, 305, 305, 372, 372]}}, "density_of_states": {"bin_width_cm-1": 20, "percent_of_modes": [0, 0, 0, 1, 2, 8, 5, 7, 9, 9, 10, 11, 11, 8, 9, 4, 2, 2, 1, 0]}, "mean_frequency_cm-1": 213, "mean_frequency_by_element_cm-1": {"Mg": 222, "Mn": 132, "S": 228}, "debye_temperature_of_the_mean_frequency_K": 409, "widest_gap_cm-1": 0, "zero_point_energy_meV_per_atom": 39.7, "vibrational_free_energy_meV_per_atom": {"50 K": 40, "100 K": 38, "200 K": 25, "298 K": 1, "600 K": -111, "1000 K": -320}, "vibrational_entropy_J_per_K_mol_atoms": {"50 K": 1.3, "100 K": 6.6, "200 K": 18.2, "298 K": 26.9, "600 K": 43.4, "1000 K": 56.0}, "isochoric_heat_capacity_J_per_K_mol_atoms": {"50 K": 3.7, "100 K": 12.4, "200 K": 20.4, "298 K": 22.7, "600 K": 24.4, "1000 K": 24.7}, "isochoric_specific_heat_at_298_K_J_per_g_K": 0.709, "mean_on_site_force_constant_N_per_m": {"Mg": 76, "Mn": 65, "S": 105}, "rms_displacement_along_one_axis_at_298_K_Å": {"Mg": 0.095, "Mn": 0.101, "S": 0.082}, "rms_displacement_along_one_axis_at_0_K_Å": {"Mg": 0.059, "Mn": 0.051, "S": 0.051}, "rms_displacement_by_axis_at_298_K_Å": {"Mg": {"a": 0.095, "b": 0.095, "c": 0.095}, "Mn": {"a": 0.1, "b": 0.1, "c": 0.103}, "S": {"a": 0.082, "b": 0.082, "c": 0.082}}}, "ground_state": {"method": "r²SCAN", "program": "dft", "energy_above_hull_meV_per_atom": 19, "magnetic_order": "antiferromagnetic"}, "notes_on_the_results": {"notes": ["The zone's boundary is listed only where a wave doubles the cell. The softest mode there has 57% of its kinetic energy on Mn, 28% on S and 15% on Mg, and moves the atoms mostly along c. Mn moves furthest.", "The spectrum has no gap wider than 6 cm⁻¹.", "The forces are those of its calculated antiferromagnetic order at 0 K.", "The remaining notes are on the crystal's structure and ground state.", "Without a U, the gap in r²SCAN of a compound with moments on an open d shell can be several times too narrow."]}, "run_times": {"this_property": ["r²SCAN single point, 117 runs (spin-polarised): from 17 s (32 atoms, 32 k-points) to 49 s (64 atoms, 16 k-points) on 16 vCPUs (AMD EPYC), summing to 61 min.", "PBEsol+U single point, 2 runs (32 atoms, spin-polarised): 8 s (24 k-points) and 18 s (81 k-points) on 16 vCPUs (AMD EPYC).", "PBEsol+U relaxation (32 atoms, 24 k-points, spin-polarised, 5 steps): 16 s on 16 vCPUs (AMD EPYC).", "PBEsol+U single point with band energies, 5 runs (32 atoms, 81 k-points, spin-polarised): from 23 s (bands at 17 k-points) to 40 s (bands at 56 k-points) on 16 vCPUs (AMD EPYC), summing to 2.7 min.", "PBEsol+U DFPT permittivity and Born charges with their ground state (32 atoms, 36 k-points, further k-points of its own for the field's response, spin-polarised): 90 s on 16 vCPUs (AMD EPYC).", "phonopy, phonon spectrum and thermal properties from given force constants (16 atoms): 4 s on 4 vCPUs (AMD EPYC).", "phonopy, phonon density of states from given force constants (16 atoms): 2 s on 4 vCPUs (AMD EPYC).", "phonopy, phonon dispersion from given force constants (16 atoms): 1 s on 4 vCPUs (AMD EPYC).", "Together these used 18 vCPU-hours."]}}